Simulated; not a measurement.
{"formula": "Sc2Pd5Au5", "space_group": "C2/m", "property": "plasma frequency and Fermi velocity", "method": {"name": "r²SCAN", "program": "The DFT code and BoltzTraP2 26.3.1", "known_error": "In our tests on 28 metals, its plasma frequencies missed the measured ones by 13% in the median and were mostly too high, most of all in the magnets Fe and FeSn, at 1.7 and 2.6 times the measured."}, "notes": ["BoltzTraP2 interpolated the bands from 765 irreducible k-points. The sums over the Fermi surface are at 300 K, without spin–orbit coupling. The plasma frequency is Drude's, unscreened. All electrons are taken to have one mean free path λ, which isn't calculated. Correlations that make electrons heavier are left out."], "structure": {"cell": {"a": 12.283, "b": 3.95, "c": 9.12, "beta": 116.3}, "sites": [["Sc", "4i", 0.4174, 0, 0.7444], ["Pd", "2a", 0, 0, 0], ["Pd", "4i", 0.0773, 0, 0.7478], ["Pd", "4i", 0.165, 0, 0.4992], ["Au", "2d", 0, 0.5, 0.5], ["Au", "4i", 0.2475, 0, 0.2535], ["Au", "4i", 0.336, 0, 0.003]], "relaxed_in": "r²SCAN", "starting_structure": "a calculated one from the Alexandria database"}, "values": {"plasma_frequency_eV": 4.09, "rms_fermi_velocity_1e5_m_per_s": 5.93, "resistivity_times_mean_free_path_1e-16_ohm_m2": 19.2, "lowest_plasma_frequency_eV": 3.5, "highest_plasma_frequency_eV": 4.36, "resistivity_times_mean_free_path_along_best_axis_1e-16_ohm_m2": 16.9, "resistivity_times_mean_free_path_along_worst_axis_1e-16_ohm_m2": 25.9}, "ground_state": {"method": "r²SCAN", "program": "dft", "energy_above_hull_meV_per_atom": 12, "magnetic_order": "none"}, "notes_on_the_results": {"notes": ["The plasma frequency is 4.36 eV at 22° from the normal to the ab plane, 4.35 along b and 3.50 at 4° from [10−1], with a root mean square of 4.09. On their own k-mesh, these sums have 0.30 states per eV and atom at the Fermi level.", "The resistivity times λ is 16.9 × 10⁻¹⁶ Ω m² along b, 17.0 at 16° from the normal to the ab plane and 25.9 at 16° from a, with a harmonic mean of 19.2."]}, "run_times": {"this_property": ["r²SCAN single point with band energies, 5 runs (12 atoms, 240 k-points): from 13 s (bands at 111 k-points) to 38 s (bands at 765 k-points) on 16 vCPUs (AMD EPYC), summing to 2.2 min.", "BoltzTraP2, band interpolation and Boltzmann transport, 3 runs (12 atoms, 5 bands): from 5 s (111 irreducible k-points) to 7 s (765 irreducible k-points) on 4 vCPUs (Intel Xeon), summing to 18 s.", "Together these used 36 vCPU-minutes."]}}